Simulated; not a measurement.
{"formula": "Y2Pt3Al5", "space_group": "Cmc2_1", "property": "orbital make-up of the electronic states", "method": {"name": "r²SCAN, with Löwdin's projections of the states", "program": "our DFT code", "known_error": "In our tests on 61 crystals, our DFT code and VASP agreed within 0.05 eV on a centre and 1 point on a share nine times in ten, but another choice of orbitals often changes a share by 10 to 60% of itself, and typically moves a centre by 0.1 eV, or by 0.3 for an early metal's d and 0.7 for a metal's p."}, "notes": ["Our DFT code projects the states on free atoms' orbitals, made orthogonal by Löwdin's method, and our own script averages over energy, so counts and shares are approximate.", "A shell's centre is the mean energy of the middle 80% of its filled states, over all its element's atoms, and its marks are the means around their 10% and 90% points. Its count includes its share of the bonds, so a formally empty shell has one too.", "Energies are from the Fermi level, and states are counted down to −12 eV, or −17 for Y 4d and Al 3p. A shell may have gaps between its marks, so its centre is a mean and needn't be a level. Weight in a distant band can pull a mark far out, and the centre too.", "Densities of states are of both spins, and are converged to about 5%, except beside narrow peaks and in dips. Those at the Fermi level are averaged over about 0.1 eV, so beside a steep edge they take in its tail.", "The rest of the states lies in shells that aren't named, such as most elements' outer s, or in no orbital, as between the atoms. Most metals' empty p shells aren't projected on, so their neighbours' counts and shares take in part of that weight.", "The d shell of Y is wide enough to take in part of the neighbours' states, so its weight in the filled states and at the Fermi level can be too high.", "These states are calculated without spin–orbit coupling, which would split Pt 5d."], "structure": {"cell": {"a": 4.294, "b": 25.004, "c": 6.72}, "sites": [["Y", "4a", 0, 0.0188, 0], ["Y", "4a", 0, 0.3253, 0.034], ["Pt", "4a", 0, 0.1078, 0.7434], ["Pt", "4a", 0, 0.2734, 0.5527], ["Pt", "4a", 0, 0.4492, 0.7828], ["Al", "4a", 0, 0.1009, 0.3558], ["Al", "4a", 0, 0.2065, 0.8486], ["Al", "4a", 0, 0.2121, 0.2498], ["Al", "4a", 0, 0.3739, 0.506], ["Al", "4a", 0, 0.4457, 0.1717]], "relaxed_in": "r²SCAN", "starting_structure": "a calculated one from the Alexandria database"}, "values": {"filled_shells": {"Y 4d": {"electrons_per_atom": 2.2, "centre_eV": -2.7, "lower_mark_eV": -6.4, "upper_mark_eV": -0.3}, "Pt 5d": {"electrons_per_atom": 9.0, "centre_eV": -4.04, "lower_mark_eV": -5.4, "upper_mark_eV": -2.5}, "Al 3p": {"electrons_per_atom": 2.2, "centre_eV": -3.34, "lower_mark_eV": -7.1, "upper_mark_eV": -0.5}}, "states_at_the_fermi_level_per_eV_per_atom": 0.42, "mean_states_per_eV_per_atom_in_ranges_from_the_fermi_level": {"−1.5 to 0 eV": 0.49, "−0.3 to 0 eV": 0.44, "0 to 0.3 eV": 0.44, "0 to 1.5 eV": 0.31}, "shares_at_the_fermi_level_percent": {"Al 3p": 42, "Y 4d": 32, "Pt 5d": 13, "the rest": 14}, "states_at_the_fermi_level_per_eV_per_atom_of_its_element": {"Y 4d": 0.67, "Pt 5d": 0.18, "Al 3p": 0.35}}, "ground_state": {"method": "r²SCAN", "program": "our DFT code", "energy_above_hull_meV_per_atom": 30, "magnetic_order": "none"}, "notes_on_the_results": {"notes": ["Within 1.5 eV of the Fermi level the density of states, per eV and atom and averaged over about 0.1 eV, is highest (0.53) at −0.45 eV. Within 1.5 eV of the Fermi level it is lowest (0.15) at the upper end of that range."]}, "run_times": {"this_property": ["Our DFT code, r²SCAN single point with density of states (20 atoms, 486 k-points, 2,560-point k-mesh for the density of states): 3.4 min on 16 vCPUs (AMD EPYC)."]}}